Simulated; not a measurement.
{"material": "amorphous Hf₄₈Sr₂₂Al₂₀Ba₁₀ oxide", "nominal_atomic_percent": {"Al": 7.75, "Ba": 3.88, "Hf": 18.6, "O": 61.24, "Sr": 8.53}, "how_its_cells_were_made": "The learned potential PET-MAD-S 1.6 cooled 6 melts of about 102 atoms (starting temperature 4400 to 4500 K) at 96 to 99 K/ps, with its pressure corrected to DFT's, to 45% of their starting temperature, and then to 300 K in a few ps. VASP, in r²SCAN+rVV10 without spin, then relaxed each glass's atoms and volume at 0 K. Springs kept the hot anions from pairing. So fast a quench leaves more disorder than a real glass has, and the composition may really crystallise or unmix.", "cell": "Number 2 of 6. One cell's values scatter about the glass's.", "atoms_in_the_cell": {"Al": 8, "Ba": 4, "Hf": 19, "O": 62, "Sr": 8}, "structure": {"method": "A learned potential's quench, last relaxed in r²SCAN+rVV10 by our DFT code.", "cubic_cell_side_angstrom": 11.311, "positions_angstrom": {"Al": [[5.59, 7.75, 10.15], [2.06, 0.69, 5.12], [10.81, 3.66, 9.81], [5.76, 9.66, 8.16], [2.31, 6.42, 3.65], [3.05, 3.74, 4.78], [1.5, 7.65, 6.36], [8.51, 5.51, 3.07]], "Ba": [[10.77, 1.0, 7.57], [1.91, 1.88, 0.92], [3.43, 2.06, 8.55], [0.34, 9.35, 0.05]], "Hf": [[9.66, 3.44, 1.37], [4.47, 8.68, 5.23], [5.48, 2.77, 5.63], [8.09, 9.57, 9.95], [1.02, 4.44, 7.56], [6.1, 1.26, 0.03], [9.45, 0.61, 10.99], [0.73, 5.59, 1.27], [7.42, 1.72, 2.76], [8.9, 6.81, 0.28], [7.49, 8.12, 6.61], [2.92, 6.3, 10.06], [8.71, 4.91, 6.57], [10.95, 0.43, 3.14], [2.36, 10.05, 7.51], [3.67, 10.22, 10.47], [7.53, 2.47, 8.71], [10.88, 7.2, 8.56], [5.51, 5.54, 4.39]], "O": [[9.12, 5.67, 4.72], [1.73, 7.07, 2.12], [3.85, 8.18, 10.51], [3.51, 1.94, 5.07], [6.73, 5.81, 2.89], [4.2, 10.48, 8.28], [4.59, 3.91, 3.7], [1.69, 3.57, 5.97], [0.56, 6.3, 6.93], [8.31, 3.62, 2.94], [8.39, 1.9, 0.91], [11.08, 0.52, 0.78], [7.13, 7.77, 11.12], [9.51, 2.47, 9.8], [5.74, 2.31, 7.5], [1.97, 4.71, 3.61], [2.76, 10.4, 0.87], [6.32, 1.4, 4.44], [10.77, 5.25, 9.06], [2.78, 5.06, 8.5], [0.19, 0.89, 5.02], [5.9, 9.73, 10.05], [5.97, 7.83, 8.38], [3.12, 8.13, 6.82], [8.97, 6.85, 7.23], [8.92, 0.54, 3.51], [10.4, 5.1, 2.44], [6.14, 2.93, 10.23], [1.97, 0.59, 6.96], [0.56, 8.88, 7.24], [5.82, 9.64, 6.34], [8.38, 1.71, 7.13], [4.95, 9.44, 3.51], [3.94, 6.87, 4.11], [1.36, 7.51, 4.65], [8.7, 10.15, 0.46], [1.93, 0.61, 3.24], [8.8, 7.19, 2.21], [6.51, 0.09, 1.75], [8.29, 8.93, 5.04], [10.97, 2.41, 2.49], [9.87, 10.68, 9.5], [4.23, 4.44, 6.01], [1.95, 10.46, 9.47], [4.24, 0.87, 10.78], [11.28, 3.85, 0.18], [1.27, 7.4, 9.54], [7.68, 4.41, 8.23], [2.39, 5.12, 0.18], [9.43, 7.98, 9.81], [7.66, 9.76, 7.92], [8.46, 4.93, 0.39], [10.92, 6.8, 0.3], [7.51, 0.6, 9.95], [2.93, 10.25, 5.29], [4.99, 6.02, 10.2], [5.98, 7.07, 5.75], [5.77, 2.45, 1.65], [10.37, 3.89, 6.75], [0.84, 2.92, 8.93], [11.16, 9.79, 2.86], [6.84, 4.32, 5.57]], "Sr": [[2.23, 9.4, 2.95], [7.78, 11.25, 5.71], [5.4, 5.4, 7.89], [11.07, 3.73, 4.45], [7.22, 9.2, 2.39], [10.28, 7.91, 4.1], [5.93, 4.65, 0.74], [4.43, 0.48, 3.07]]}}, "density": {"method": "The volume that VASP's r²SCAN+rVV10 gave after the learned potential's quench.", "known_error": "It was 4% from the measured density (root mean square) in 45 oxide glasses and dense films.", "g_per_cm3": 6.71}, "thermal_conductivity": {"method": "Calculated by the harmonic theory of Allen and Feldman, in r²SCAN+rVV10 without spin, by our plane-wave PAW DFT code. That relaxed the cell's atoms again at its volume, to 0.003 eV/Å, and found its force constants by perturbation theory, at 500 eV and Γ. They were interpolated to 4×4×4 wavevectors, with the long-ranged forces of the Born charges. A mode's diffusivity sums its couplings to the others by the heat flux, and we gave that sum's delta function a Gaussian's standard deviation of 1.1 meV, which is four spacings of the lower half of the modes. The modes have Bose–Einstein statistics, and the structure is frozen at every temperature. Anharmonicity, the long free paths of sound waves, any electrons' heat and a film's interfaces are left out.", "known_error": "It usually reads low, and it failed its check on films. For about 55 bulk oxide glasses at room temperature, it gave a median 0.8 of the measured value, and 0.65 to 1.1 for eight in ten. About a quarter of those were measured as diffusivities, which we multiplied by our own heat capacities. For 19 oxide and nitride films the median was 0.8 too, but that range was 0.5 to 1.6, and it predicted the changes between one laboratory's films no better than assuming none. In–Zn and In–Ga–Zn oxides read 0.45 to 0.75, and no oxide of Hf or Zr could be checked. Other temperatures are nearly unchecked, and the cold values can be much lower still, as Si₃N₄'s was at 100 K.", "at_300_k_w_per_m_k": 0.617, "along_x_y_and_z_at_300_k_w_per_m_k": [0.641, 0.604, 0.607], "by_temperature_w_per_m_k": {"100 K": 0.329, "150 K": 0.436, "200 K": 0.516, "250 K": 0.575, "300 K": 0.617, "400 K": 0.67, "500 K": 0.7, "600 K": 0.718}}, "dielectric_response": {"method": "Perturbation theory in r²SCAN+rVV10 by our DFT code, on a shifted 2×2×2 mesh, with the ions' part from the harmonic modes at Γ. One soft mode can dominate that part in a cell.", "known_error": "These weren't themselves checked against measurements. In 356 oxide cells both constants were a median 2% above those of a method in VASP, whose static constant erred by about 25% against measured oxides. That one was 1.6 to 1.8 times too high for five of nine films with much La or Zr, and only 0.4 to 0.6 of the four highest measured constants, those of Nb₂O₅, SrTa₂O₆, LaLuO₃ and a bismuth borate.", "electronic_dielectric_constant": 3.55, "static_dielectric_constant": 14.0, "mean_born_charges_e": {"Al": 2.79, "Ba": 2.75, "Hf": 4.52, "O": -2.25, "Sr": 2.55}}, "run_times": ["r²SCAN+rVV10 relaxation, perturbation theory with a field and Allen–Feldman sums in our DFT code (101 atoms): 801 s on 16 vCPUs (AMD EPYC)."]}